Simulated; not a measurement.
{"formula": "Sr2InHfO6", "space_group": "P2_1/c", "property": "Bader charges", "method": {"name": "r²SCAN, with Bader's analysis of the density", "program": "our DFT code", "known_error": "In our tests on over 100 crystals, our DFT code's and VASP's mean charges of an element differed by 0.01 e in the median, and by about 0.3 e at most, in perchlorates, where our DFT code's match a calculation with all the electrons."}, "notes": ["A Bader charge is not an oxidation state: in a salt it's usually smaller, and in an alloy it also counts how the atoms share the space.", "Our own script averages the atoms' charges, and gives any maximum of the density on a bond between two like atoms of a non-metal or metalloid to those atoms.", "Electrons between the atoms, as in an electride, count as an atom's unless the density has a maximum there.", "The values leave out spin–orbit coupling.", "The remaining notes are on the crystal's structure and ground state.", "r²SCAN can give a metal moments that are too large, or that the real one lacks, and can choose the wrong order."], "caution": "The crystal's structure or ground state is in some doubt; see the notes after the results.", "structure": {"cell": {"a": 5.795, "b": 5.851, "c": 10.043, "beta": 125.16}, "sites": [["Sr", "4e", 0.2408, 0.0356, 0.749], ["In", "2a", 0, 0, 0], ["Hf", "2d", 0.5, 0, 0.5], ["O", "4e", 0.178, 0.2085, 0.4609], ["O", "4e", 0.2512, 0.7184, 0.4585], ["O", "4e", 0.3312, 0.0215, 0.2547]], "relaxed_in": "r²SCAN", "starting_structure": "a calculated one from the Alexandria database"}, "values": {"mean_charges_e": {"Sr": 1.63, "In": 1.98, "Hf": 2.65, "O": -1.31}, "mean_basin_volumes_Å3": {"Sr": 16.4, "In": 11.1, "Hf": 9.7, "O": 14.2}}, "ground_state": {"method": "r²SCAN", "program": "our DFT code", "energy_above_hull_meV_per_atom": 106, "magnetic_order": "ferromagnetic"}, "notes_on_the_results": {"notes": ["The remaining notes are on the crystal's structure and ground state.", "The crystal's carriers and moments are those of holes in its anions' p bands. A functional without exact exchange spreads such holes too far, and so can a hybrid on the same symmetric structure. A real crystal would probably trap them, on single anions or in bonds between two, and not be a magnetic metal."]}, "run_times": {"this_property": ["Our DFT code, r²SCAN single point with Bader charges (20 atoms, 336 k-points, spin-polarised): 73 s on 16 vCPUs (AMD EPYC)."]}}